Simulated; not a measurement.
{"formula": "La4Au", "space_group": "I4/mmm", "property": "electric field gradients and quadrupole couplings", "method": {"name": "r²SCAN", "program": "dft", "known_error": "These runs use the DFT code's usual PAW data, as the ground state did."}, "notes": ["The gradients are for atoms at rest. Vzz is the tensor's principal value of largest size. A coupling is the size of eQVzz/h, for the isotope's tabulated quadrupole moment Q (Stone, IAEA, INDC(NDS)-0833, 2021). A site's number counts its element's sites in the structure's order.", "Spin–orbit coupling is left out, which can move the gradients at and beside Au. In our tests it moved some heavy elements' by next to nothing, and Bi's in Bi₂Se₃ by over half.", "The gradients are those of the magnetic state, whose order, uneven filling of the orbitals or slight distortion can give a site a gradient or an asymmetry that the structure's symmetry forbids. Where it makes a site's atoms differ, the largest is given. An NQR line leaves out the hyperfine field of that order, which would split it.", "The remaining notes are on the crystal's structure and ground state.", "r²SCAN can give a metal moments that are too large, or that the real one lacks, and can choose the wrong order."], "caution": "Some of these results are doubtful; see the notes after them.", "values": {"sites": {"La1": {"Vzz_1e21_V_per_m2": 2.82, "asymmetry": 0.0, "isotope": "139La", "quadrupole_coupling_size_MHz": 14.0, "highest_NQR_line_MHz": 3.01}, "La2": {"Vzz_1e21_V_per_m2": 3.01, "asymmetry": 0.0, "isotope": "139La", "quadrupole_coupling_size_MHz": 15.0, "highest_NQR_line_MHz": 3.22}, "Au": {"Vzz_1e21_V_per_m2": -13.2, "asymmetry": 0.0, "Vzz_axis": "along c", "isotope": "197Au", "quadrupole_coupling_size_MHz": 175, "highest_NQR_line_MHz": 87.4}}}, "structure": {"cell": {"a": 3.812, "c": 23.338}, "sites": [["La", "4e", 0, 0, 0.1945], ["La", "4e", 0, 0, 0.4217], ["Au", "2a", 0, 0, 0]], "relaxed_in": "r²SCAN", "starting_structure": "a calculated one from the Alexandria database"}, "ground_state": {"method": "r²SCAN", "program": "dft", "energy_above_hull_meV_per_atom": null, "magnetic_order": "ferromagnetic"}, "notes_on_the_results": {"notes": ["By Löwdin's projections in the DFT code, Au's d orbitals hold 9.59 electrons, and dxy + dx²−y² − (dxz + dyz)/2 − dz² is 0.00, with z along the axis of Vzz. These counts move charge from anions to cations, so they compare only between sites with like neighbours, and to about 0.03 electron. A positive imbalance makes Vzz more positive, but uneven p orbitals, which aren't counted, often outweigh it.", "The gradient at Au is less sure than the known error says. Those of linear gold(I) were 11 to 38% too small, and those of square-planar gold(III) up to 1.9 mm/s off, most of all where the measured one is near zero.", "At La1 and La2, a coarser mesh of k-points may change the gradient by up to a quarter, or by 0.04 × 10²¹ V/m² where it is small.", "The remaining notes are on the crystal's structure and ground state.", "We don't give the energy above the hull, which is in doubt."]}, "run_times": {"this_property": ["r²SCAN single point with electric field gradients (5 atoms, 2,700 k-points, spin-polarised): 8.4 min on 4 vCPUs (Intel Xeon).", "r²SCAN single point with electric field gradients on a coarser k-mesh as a check (5 atoms, 1,152 k-points, spin-polarised): 98 s on 4 vCPUs (Intel Xeon).", "r²SCAN single point, 2 runs (5 atoms, 675 k-points, spin-polarised): 98 s to 1.7 min each on 4 vCPUs (Intel Xeon).", "Together these used 54 vCPU-minutes."]}}